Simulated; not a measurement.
{"material": "amorphous C₅₂Si₂₄N₁₄O₁₀ at 2.413 g/cm³", "family": "covalent amorphous films", "design": {"base": "C", "second": "N", "second_percent": 14, "third": "O", "third_percent": 10, "fourth": "Si", "fourth_percent": 24, "packing": 81}, "nominal_atomic_percent": {"C": 52.0, "N": 14.0, "O": 10.0, "Si": 24.0}, "method": "One cell of this glass, which learned potentials quenched from the melt and DFT then relaxed. One cell's values scatter about the glass's. Springs hindered gas molecules from forming while it was hot, and O from bonding to C or H. The density is an input. So fast a quench leaves far more dangling bonds than a real film has, and the composition may really crystallise or unmix. VASP then calculated the cells in r²SCAN+rVV10 at one k-point, without spin. A cell counts as relaxed if no force is over 0.15 eV/Å. A learned potential proposes how the ions follow a strain or a field, and directions in which it slides are pinned. That can leave one cell's modulus a fifth too high. The moduli are Voigt's averages, an upper bound. Neighbours are counted within 0.4 Å of the sum of their covalent radii but not across four-membered rings, and their means are over the atoms other than hydrogen. The mean bond length averages each kind of bond's median, and leaves out bonds to hydrogen. The formation energy is from the elements' crystals and molecules, whose runs had their own cutoff and k-meshes, with no correction. The electrons' responses are plain r²SCAN's. The spectrum is of independent electrons on a finer mesh, with the empty bands raised by HSE06's shift. The index is at 633 nm, from ε∞ in a finite field, with that spectrum's dispersion. A defect's absorption can pull a cell's index below √ε∞.", "check_against_measurements": {"summary": "Against measurements on deposited films, at their measured densities, this method's mean error, and its root-mean-square error in a change, were: Young's modulus 15% high and 31% (9 cases, and 4 with no value); index 31% high and 76% (10 cases, and 7 with no value); dielectric constant κ 4% low and 23% (13 cases, and 1 with no value). Over amorphous materials of all sorts, they were 1% high and 2% for 50 bond lengths, and 1% high and 13% for 53 coordination numbers. The index did no better than predicting no change. No formation energy or thermal conductivity was compared.", "properties": {"Young's modulus": {"bar": "missed, with an error in a change of 31%, against a bar of 22% and 143% for predicting no change", "least_change_taken_as_resolved": "37%"}, "dielectric constant κ": {"bar": "missed, with an error in a change of 23%, against a bar of 15% and 40% for predicting no change", "least_change_taken_as_resolved": "27%"}, "mean bond length": {"bar": "missed, with an error in a change of 2.7% among films, against a bar of 2% and 22% for predicting no change", "least_change_taken_as_resolved": "4%"}, "mean coordination number": {"bar": "missed, with an error in a change of 13% (15% among films), against a bar of 10% and 69% for predicting no change", "least_change_taken_as_resolved": "17%"}}, "failed": {"refractive index": "an error in a change of 76%, against a bar of 3.5% and 18% for predicting no change"}}, "atoms_in_the_cell": {"C": 52, "N": 14, "O": 10, "Si": 24}, "density_g_per_cm3": 2.413, "youngs_modulus_gpa": 169.771, "mean_coordination": 3.14, "mean_bond_length_angstrom": 1.632, "formation_energy_ev_per_atom": -0.365, "pressure_gpa": -2.276, "bulk_modulus_gpa": 118.722, "shear_modulus_gpa": 67.28, "hse06_gap_between_levels_at_gamma_ev": 0.278, "failures": ["It gave no response to a field. Its gap in r²SCAN is under 0.25 eV, which is too narrow for a finite field."], "structure_from_the_learned_potential": {"cubic_cell_side_angstrom": 10.442, "positions_angstrom": {"C": [[4.56, 2.639, 8.961], [7.762, 6.342, 1.091], [5.718, 8.395, 3.058], [9.77, 7.28, 6.812], [8.741, 4.233, 0.383], [9.297, 1.109, 5.125], [9.627, 3.355, 6.162], [8.963, 6.118, 9.367], [5.087, 7.162, 2.914], [2.167, 4.005, 2.945], [9.601, 1.704, 1.378], [4.287, 2.007, 2.568], [9.621, 2.062, 10.402], [3.392, 8.761, 2.933], [1.766, 0.667, 3.587], [3.665, 7.359, 2.906], [8.687, 8.267, 10.438], [4.815, 4.598, 3.147], [9.844, 1.484, 7.975], [4.819, 3.38, 2.198], [8.237, 4.933, 5.014], [8.441, 5.571, 0.099], [9.979, 0.217, 7.244], [9.263, 4.756, 6.005], [9.788, 9.552, 8.169], [4.826, 3.748, 0.84], [9.153, 2.691, 2.29], [3.291, 4.912, 3.066], [2.814, 10.375, 0.716], [9.37, 3.378, 9.92], [7.037, 5.648, 2.154], [9.513, 3.806, 8.572], [4.656, 9.397, 3.161], [9.014, 2.999, 3.742], [9.093, 9.6, 0.113], [9.568, 8.144, 8.067], [4.464, 2.74, 10.345], [10.123, 0.24, 5.865], [9.786, 1.155, 9.337], [9.754, 2.856, 7.52], [9.048, 7.523, 9.254], [8.543, 3.82, 1.682], [9.387, 5.225, 8.318], [9.519, 5.759, 7.029], [9.622, 10.18, 9.441], [9.44, 2.479, 4.998], [7.971, 7.712, 1.089], [5.575, 5.847, 2.445], [7.766, 4.553, 2.583], [8.209, 4.122, 3.873], [7.033, 5.645, 5.31], [2.859, 6.24, 2.865]], "N": [[0.874, 8.318, 4.5], [8.639, 7.803, 3.87], [7.53, 9.391, 5.753], [3.66, 10.208, 8.324], [6.94, 6.807, 5.891], [2.605, 6.675, 6.259], [0.274, 9.168, 2.189], [4.069, 0.744, 5.55], [6.041, 0.629, 7.374], [8.058, 10.159, 2.859], [1.981, 9.372, 6.32], [4.738, 8.566, 6.351], [5.277, 3.336, 6.157], [6.346, 1.174, 4.545]], "O": [[10.417, 6.264, 2.941], [1.688, 5.719, 8.669], [3.471, 6.042, 0.161], [6.405, 8.603, 8.396], [5.391, 0.388, 10.265], [5.781, 6.589, 10.007], [1.01, 5.89, 0.717], [2.702, 3.843, 7.072], [4.313, 5.429, 7.781], [2.084, 8.059, 9.66]], "Si": [[1.282, 7.786, 6.057], [5.53, 1.597, 5.999], [3.544, 9.862, 6.605], [5.384, 4.743, 5.028], [10.256, 7.861, 3.28], [1.279, 5.551, 2.321], [2.032, 6.473, 10.06], [4.412, 6.917, 5.912], [7.515, 8.525, 2.724], [7.787, 0.247, 4.494], [9.429, 10.331, 1.769], [4.769, 0.671, 3.877], [4.176, 1.11, 0.838], [4.971, 0.857, 8.727], [1.973, 9.823, 2.269], [3.15, 9.32, 9.756], [8.31, 7.856, 5.548], [2.646, 5.438, 7.414], [2.448, 2.221, 3.111], [6.256, 9.36, 6.91], [5.355, 8.082, 9.527], [4.32, 3.733, 7.547], [1.13, 10.024, 4.934], [4.948, 5.589, 0.614]]}}, "structure_relaxed_by_dft": {"cubic_cell_side_angstrom": 10.442, "positions_angstrom": {"C": [[4.59, 2.64, 8.969], [7.769, 6.348, 1.077], [5.709, 8.38, 3.08], [9.778, 7.293, 6.803], [8.779, 4.244, 0.386], [9.308, 1.121, 5.111], [9.637, 3.368, 6.169], [8.997, 6.135, 9.37], [5.089, 7.141, 2.96], [2.162, 3.995, 2.982], [9.637, 1.715, 1.382], [4.263, 1.999, 2.552], [9.675, 2.075, 10.407], [3.378, 8.741, 2.938], [1.725, 0.648, 3.588], [3.653, 7.34, 2.942], [8.669, 8.281, 10.423], [4.825, 4.575, 3.161], [9.825, 1.5, 7.968], [4.807, 3.374, 2.195], [8.242, 4.949, 5.015], [8.472, 5.581, 0.102], [9.98, 0.236, 7.239], [9.268, 4.77, 6.006], [9.829, 9.558, 8.168], [4.828, 3.755, 0.839], [9.189, 2.709, 2.3], [3.3, 4.889, 3.091], [2.757, 10.395, 0.702], [9.405, 3.389, 9.925], [7.049, 5.644, 2.137], [9.543, 3.822, 8.571], [4.636, 9.382, 3.166], [9.026, 3.015, 3.744], [9.078, 9.615, 0.099], [9.586, 8.164, 8.061], [4.496, 2.733, 10.348], [10.123, 0.232, 5.872], [9.807, 1.165, 9.335], [9.766, 2.875, 7.519], [9.057, 7.537, 9.247], [8.593, 3.84, 1.689], [9.424, 5.236, 8.322], [9.528, 5.772, 7.029], [9.64, 10.191, 9.441], [9.438, 2.49, 5.011], [7.943, 7.726, 1.067], [5.59, 5.84, 2.467], [7.788, 4.57, 2.587], [8.2, 4.126, 3.879], [7.039, 5.658, 5.314], [2.845, 6.223, 2.898]], "N": [[0.867, 8.278, 4.485], [8.617, 7.803, 3.853], [7.517, 9.403, 5.727], [3.619, 10.222, 8.318], [6.91, 6.815, 5.892], [2.629, 6.66, 6.254], [0.25, 9.154, 2.182], [4.056, 0.761, 5.544], [6.024, 0.629, 7.376], [8.028, 10.175, 2.829], [1.971, 9.344, 6.307], [4.722, 8.591, 6.338], [5.304, 3.346, 6.178], [6.333, 1.186, 4.536]], "O": [[10.394, 6.236, 2.96], [1.733, 5.697, 8.692], [3.481, 6.106, 0.229], [6.415, 8.568, 8.35], [5.363, 0.349, 10.267], [5.794, 6.542, 9.978], [1.027, 5.852, 0.733], [2.743, 3.842, 7.066], [4.329, 5.434, 7.839], [2.047, 8.055, 9.677]], "Si": [[1.285, 7.761, 6.045], [5.526, 1.599, 6.002], [3.517, 9.885, 6.596], [5.388, 4.74, 5.048], [10.24, 7.847, 3.276], [1.255, 5.532, 2.343], [2.035, 6.471, 10.081], [4.434, 6.942, 5.908], [7.5, 8.535, 2.712], [7.791, 0.274, 4.478], [9.417, 10.34, 1.757], [4.753, 0.666, 3.868], [4.154, 1.09, 0.836], [4.953, 0.842, 8.725], [1.951, 9.808, 2.264], [3.089, 9.343, 9.743], [8.308, 7.874, 5.538], [2.671, 5.438, 7.421], [2.413, 2.181, 3.077], [6.25, 9.373, 6.891], [5.323, 8.013, 9.435], [4.356, 3.748, 7.571], [1.095, 9.99, 4.924], [4.959, 5.589, 0.617]]}}, "run_times": ["melt and quenches on learned NEPs in LAMMPS, and an anneal on PET-MAD-S 1.6, 6 runs (100 atoms): 5,150 to 7,819 s each on 4 vCPUs (AMD EPYC).", "r²SCAN+rVV10 relaxation in VASP, 6 runs (100 atoms): 308 to 884 s each on 16 vCPUs (AMD EPYC, Intel Xeon).", "r²SCAN response to a field in VASP (100 atoms): 1,700 s on 16 vCPUs (AMD EPYC).", "r²SCAN+rVV10 force constants in VASP (100 atoms): 337 s on 16 vCPUs (Intel Xeon).", "r²SCAN+rVV10 elastic constants in VASP, 6 runs (100 atoms): 785 to 1,104 s each on 16 vCPUs (AMD EPYC, Intel Xeon).", "HSE06 levels in VASP, 4 runs (100 atoms): 113 to 360 s each on 16 vCPUs (AMD EPYC, Intel Xeon).", "r²SCAN optical spectrum in VASP, 4 runs (100 atoms): 256 to 750 s each on 16 vCPUs (AMD EPYC, Intel Xeon).", "r²SCAN response to a field in VASP, with no result, 3 runs: 101 to 3,265 s each on 16 vCPUs (AMD EPYC)."]}